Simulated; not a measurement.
{"formula": "BAs", "space_group": "P6_3mc", "property": "phonon spectrum", "method": {"name": "harmonic phonons by finite displacements in r²SCAN", "program": "The DFT code for the forces and phonopy 4.13 for the interpolation, with our own scripts for the force constants and sums", "known_error": "In our tests of r²SCAN on insulators without moments, the highest optical frequency at Γ, without any longitudinal shift, was typically 1.3% from the measured one (91 crystals) and the entropy at 298 K 1.2% (62), with nine in ten within about 6 and 4%, but one soft polar mode was 30% too low."}, "notes": ["The force constants are from frozen waves at 8 distinct wavevectors, on a superlattice that is at least 11 Å across.", "The LO–TO splitting is from Born charges and ε∞ found by perturbation theory with r²SCAN.", "The sums over the modes are given whether or not the crystal survives to each temperature, and leave out anharmonicity and thermal expansion.", "An instability between the calculated wavevectors could be missed, as could a weak one to a uniform strain.", "The Debye temperature is that of a Debye spectrum with the same mean frequency, and can lie far from the usual one, which rests on the sound waves.", "The dispersion's lines are in the reciprocal axes of the conventional cell, and run from Γ up to the wave that doubles the primitive cell. A point with * is interpolated, which is least sure for the lowest branches, and can make a real mode imaginary. At ζ = 0 the longitudinal modes have their shift for that direction.", "The remaining notes are on the crystal's structure and ground state.", "The gap in r²SCAN is typically 20 to 30% too narrow, by our tests."], "caution": "The crystal's structure or ground state is in some doubt; see the notes after the results.", "values": {"has_imaginary_modes": false, "highest_frequency_cm-1": 727, "optical_frequencies_at_gamma_cm-1": [139, 139, 315, 664, 664, 690, 696, 696, 707], "frequencies_at_zone_boundary_cm-1": {"A": [111, 111, 111, 111, 228, 228, 679, 679, 679, 679, 698, 698], "M": [143, 193, 196, 253, 288, 289, 625, 625, 656, 668, 686, 727], "L": [176, 176, 188, 188, 312, 312, 642, 642, 642, 642, 718, 718]}, "dispersion_cm-1": {"(ζ, 0, 0)": {"ζ = 0": [0, 0, 0, 139, 139, 315, 664, 664, 690, 696, 698, 707], "ζ = 1/8*": [63, 72, 107, 156, 176, 307, 656, 657, 683, 689, 694, 703], "ζ = 1/4*": [123, 125, 183, 199, 239, 288, 635, 642, 669, 677, 684, 707], "ζ = 3/8*": [141, 175, 193, 260, 266, 282, 625, 629, 659, 669, 684, 719], "ζ = 1/2": [143, 193, 196, 253, 288, 289, 625, 625, 656, 668, 686, 727]}, "(ζ, ζ, 0)": {"ζ = 0": [0, 0, 0, 139, 139, 315, 664, 664, 690, 696, 698, 707], "ζ = 1/6": [142, 155, 199, 216, 244, 280, 628, 634, 664, 671, 689, 707], "ζ = 1/4*": [195, 204, 234, 252, 260, 269, 612, 616, 658, 668, 682, 711], "ζ = 1/3": [228, 228, 237, 255, 255, 270, 607, 607, 667, 667, 671, 708], "ζ = 1/2": [143, 193, 196, 253, 288, 289, 625, 625, 656, 668, 686, 727]}, "(0, 0, ζ)": {"ζ = 0": [0, 0, 0, 139, 139, 315, 664, 664, 692, 696, 696, 707], "ζ = 1/8*": [33, 33, 64, 138, 138, 309, 665, 665, 693, 695, 695, 706], "ζ = 1/4*": [64, 64, 125, 134, 134, 293, 668, 668, 691, 691, 694, 704], "ζ = 3/8*": [91, 91, 125, 125, 181, 266, 673, 673, 685, 685, 696, 701], "ζ = 1/2": [111, 111, 111, 111, 228, 228, 679, 679, 679, 679, 698, 698]}}, "density_of_states": {"bin_width_cm-1": 40, "percent_of_modes": [0, 0, 2, 6, 15, 10, 9, 8, 0, 0, 0, 0, 0, 0, 0, 12, 20, 17, 1]}, "mean_frequency_cm-1": 439, "mean_frequency_by_element_cm-1": {"B": 637, "As": 242}, "debye_temperature_of_the_mean_frequency_K": 843, "widest_gap_cm-1": 292, "branch_groups": [{"branches": 6, "range_cm-1": [0, 315], "kinetic_energy_percent": {"As": 94}}, {"branches": 6, "range_cm-1": [607, 727], "kinetic_energy_percent": {"B": 94}}], "zero_point_energy_meV_per_atom": 81.7, "vibrational_free_energy_meV_per_atom": {"50 K": 82, "100 K": 81, "200 K": 74, "298 K": 62, "600 K": -10, "1000 K": -158}, "vibrational_entropy_J_per_K_mol_atoms": {"50 K": 0.5, "100 K": 3.0, "200 K": 9.5, "298 K": 15.4, "600 K": 29.4, "1000 K": 41.3}, "isochoric_heat_capacity_J_per_K_mol_atoms": {"50 K": 1.6, "100 K": 6.2, "200 K": 12.7, "298 K": 17.0, "600 K": 22.3, "1000 K": 23.9}, "isochoric_specific_heat_at_298_K_J_per_g_K": 0.397, "mean_on_site_force_constant_N_per_m": {"B": 267, "As": 320}, "rms_displacement_along_one_axis_at_298_K_Å": {"B": 0.064, "As": 0.053}, "rms_displacement_along_one_axis_at_0_K_Å": {"B": 0.053, "As": 0.033}, "rms_displacement_by_axis_at_298_K_Å": {"B": {"c": 0.064, "perpendicular to c": 0.064}, "As": {"c": 0.053, "perpendicular to c": 0.054}}}, "measured": ["Measured on BAs (zincblende, F-43m): Debye temperature 800 K.", "Measured on BAs (F-43m): heat capacity 34.98 J/(mol K), or 17.49 J/(K·mol of atoms) (300 K, handbook value).", "Measured on BAs (zincblende, F-43m): heat capacity 34 J/(mol K), or 17 J/(K·mol of atoms) (300 K).", "Measured on BAs (F-43m): heat capacity 34.99 J/(mol K) (298 K).", "Measured on BAs (zinc blende, F-43m): highest zone-centre phonon 698 cm⁻¹ (single crystal, 294 K, Raman spectroscopy).", "Measured on BAs (F-43m): standard entropy 31.5 J/(mol K) (298 K).", "Measured on BAs (F-43m): standard entropy 31.5 J/(mol K), or 15.8 J/(K·mol of atoms) (298 K)."], "structure": {"cell": {"a": 3.366, "c": 5.574}, "sites": [["B", "2b", "1/3", "2/3", 0], ["As", "2b", "1/3", "2/3", 0.3742]], "relaxed_in": "r²SCAN", "starting_structure": "a calculated one from the Alexandria database"}, "ground_state": {"method": "r²SCAN", "program": "dft", "energy_above_hull_meV_per_atom": 30, "magnetic_order": "none"}, "notes_on_the_results": {"notes": ["The optical frequencies at Γ are without the shift of the longitudinal modes, which takes none above the highest.", "The zone's boundary is listed only where a wave doubles the cell. The softest mode there has 89% of its kinetic energy on As and 11% on B, and moves the atoms mostly perpendicular to c.", "The remaining notes are on the crystal's structure and ground state.", "Another structure of this formula, a measured one (COD 9008833) in space group F-43m, lies 12 meV per atom below the crystal."]}, "run_times": {"this_property": ["r²SCAN single point, 15 runs: from 8 s (4 atoms, 648 k-points) to 30 s (8 atoms, 324 k-points) on 4 vCPUs (AMD EPYC), summing to 6.0 min.", "r²SCAN single point, 9 runs: from 10 s (12 atoms, 6×6×6 k-mesh) to 28 s (24 atoms, 108 k-points) on 16 vCPUs (AMD EPYC), summing to 3.2 min.", "r²SCAN DFPT permittivity and Born charges with their ground state (4 atoms, 320 k-points, 847-point k-mesh for the density and further k-points of its own for the field's response): 29 s on 4 vCPUs (AMD EPYC).", "phonopy, phonon spectrum and thermal properties from given force constants (4 atoms): 1 s on 4 vCPUs (Intel Xeon).", "phonopy, phonon density of states from given force constants (4 atoms): 1 s on 4 vCPUs (Intel Xeon).", "phonopy, phonon dispersion from given force constants (4 atoms): 1 s on 4 vCPUs (Intel Xeon).", "Together these used 77 vCPU-minutes."]}}